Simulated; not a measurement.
{"material": "amorphous Ti₀.₆Ba₀.₄O₁.₆ on 4H-SiC", "family": "amorphous insulators on GaN and silicon carbide", "design": {"channel": "4H-SiC", "host": "Ti", "guest": "Ba", "share": 0.4, "nitrogen": 0}, "what": "one periodic stack of amorphous Ti₀.₆Ba₀.₄O₁.₆ and 4H-SiC(0001), with two interfaces", "formula": "Ba14Ti21C120H24O68Si120", "method": "Quenched from the melt with the learned potential PET-MAD, and partly relaxed in r²SCAN with the channel's inner planes held. The barriers use this stack's line-up, HSE06 edges for the channel, and dielectric-dependent PBE0 edges for the vibrating glass. The channel is two mirrored halves, whose backs are capped with hydrogen and face each other across a gap.", "check_against_measurements": {"summary": "Barriers for holes were compared with 18 photoemission values from three groups, mostly of simple oxides on GaN. A change of insulator within one group's values was 0.63 eV off, against 1.03 eV for predicting no change, but among the metal oxides alone it was hardly better than predicting no change. Barriers for electrons failed the same check (1.6 eV off, no better than no change), and oxynitrides, the interface's own dipole and the other properties are unchecked.", "properties": {"barrier for holes": {"bar": "missed, with an error in a change of 0.63 eV, where 0.5 was allowed and predicting no change gives 1.03", "least_change_taken_as_resolved": "0.65 eV"}}, "failed": {"barrier for electrons": "an error in a change of 1.63 eV, against a bar of 0.50 and 1.60 for predicting no change"}}, "known_limit": "Against 12 measured cases on GaN and SiC, ten of this method's conduction edges were within about 0.8 eV, as often high as low. MgO's was about 3 eV too low, and that of an oxide of Al and Ti 1.5 eV too high. So a change in the barrier for electrons between insulators was no better than predicting none.", "caveats": ["By our own rule, a cell is partly crystallised if its cations' strongest Bragg peak is over half a perfect crystal's. Glassy ones have 0.15 to 0.4 of it, and some lie between.", "The hybrid's gaps of these glasses can miss those of real films by about 2 eV either way. Silica's is 9.9 eV against a measured 8.9 (Afanas'ev and Stesmans, 2000), and MgO's barriers on GaN are 2.3 eV for holes and 0.1 for electrons, against a measured 1.2 and 2.8 (Supardan and colleagues, 2019)."], "quench_ps": 13.8, "partly_crystallised": false, "strongest_bragg_peak_of_the_cations": 0.293, "barriers_ev": {"electrons": 0.077, "holes": 2.495}, "r2scan_gap_at_one_k_point_ev": 1.694, "largest_force_left_ev_angstrom": 0.196, "structure_from_learned_potential": {"lattice_angstrom": [[9.228, 5.328, 0.0], [-9.228, 5.328, 0.0], [0.0, 0.0, 47.039]], "sites_fractional": [["Si", 0.9974, 0.5023, 0.5817], ["Si", 0.1648, 0.8334, 0.5822], ["Si", 0.9983, 0.0079, 0.5838], ["Si", 0.1649, 0.3361, 0.5813], ["Si", 0.334, 0.6679, 0.582], ["Si", 0.3304, 0.1658, 0.5802], ["Si", 0.4927, 0.4974, 0.582], ["Si", 0.6674, 0.8424, 0.5833], ["Si", 0.4998, 0.0031, 0.5832], ["Si", 0.6592, 0.3311, 0.5834], ["Si", 0.8299, 0.6692, 0.586], ["Si", 0.8332, 0.1706, 0.5824], ["C", 0.1661, 0.6679, 0.5688], ["C", 0.3322, 0.9996, 0.5693], ["C", 0.1655, 0.1692, 0.5685], ["C", 0.3307, 0.5018, 0.5683], ["C", 0.4987, 0.8364, 0.5696], ["C", 0.4967, 0.3337, 0.5684], ["C", 0.6633, 0.6691, 0.5713], ["C", 0.8329, 0.0042, 0.5689], ["C", 0.6654, 0.168, 0.5694], ["C", 0.8288, 0.5013, 0.5706], ["C", 0.9977, 0.8365, 0.5711], ["C", 0.9985, 0.3361, 0.5689], ["Si", 0.1666, 0.6668, 0.5289], ["Si", 0.3333, 0.9996, 0.5289], ["Si", 0.1661, 0.1668, 0.5287], ["Si", 0.333, 0.5004, 0.5286], ["Si", 0.5, 0.8341, 0.5293], ["Si", 0.4997, 0.3336, 0.5287], ["Si", 0.6665, 0.6673, 0.53], ["Si", 0.8332, 0.0005, 0.5291], ["Si", 0.6665, 0.1667, 0.5293], ["Si", 0.8322, 0.5004, 0.5298], ["Si", 0.999, 0.8337, 0.53], ["Si", 0.9995, 0.3336, 0.5288], ["C", 0.1667, 0.5, 0.5158], ["C", 0.3333, 0.8333, 0.5158], ["C", 0.1667, 1.0, 0.5158], ["C", 0.3333, 0.3333, 0.5158], ["C", 0.5, 0.6667, 0.5158], ["C", 0.5, 0.1667, 0.5158], ["C", 0.6667, 0.5, 0.5158], ["C", 0.8333, 0.8333, 0.5158], ["C", 0.6667, 1.0, 0.5158], ["C", 0.8333, 0.3333, 0.5158], ["C", 0.0, 0.6667, 0.5158], ["C", 0.0, 0.1667, 0.5158], ["Si", 0.1667, 0.5, 0.4755], ["Si", 0.3333, 0.8333, 0.4755], ["Si", 0.1667, 1.0, 0.4755], ["Si", 0.3333, 0.3333, 0.4755], ["Si", 0.5, 0.6667, 0.4755], ["Si", 0.5, 0.1667, 0.4755], ["Si", 0.6667, 0.5, 0.4755], ["Si", 0.8333, 0.8333, 0.4755], ["Si", 0.6667, 1.0, 0.4755], ["Si", 0.8333, 0.3333, 0.4755], ["Si", 0.0, 0.6667, 0.4755], ["Si", 0.0, 0.1667, 0.4755], ["C", 0.1667, 0.6667, 0.4621], ["C", 0.3333, 0.0, 0.4621], ["C", 0.1667, 0.1667, 0.4621], ["C", 0.3333, 0.5, 0.4621], ["C", 0.5, 0.8333, 0.4621], ["C", 0.5, 0.3333, 0.4621], ["C", 0.6667, 0.6667, 0.4621], ["C", 0.8333, 0.0, 0.4621], ["C", 0.6667, 0.1667, 0.4621], ["C", 0.8333, 0.5, 0.4621], ["C", 0.0, 0.8333, 0.4621], ["C", 0.0, 0.3333, 0.4621], ["Si", 0.1667, 0.6667, 0.422], ["Si", 0.3333, 0.0, 0.422], ["Si", 0.1667, 0.1667, 0.422], ["Si", 0.3333, 0.5, 0.422], ["Si", 0.5, 0.8333, 0.422], ["Si", 0.5, 0.3333, 0.422], ["Si", 0.6667, 0.6667, 0.422], ["Si", 0.8333, 0.0, 0.422], ["Si", 0.6667, 0.1667, 0.422], ["Si", 0.8333, 0.5, 0.422], ["Si", 0.0, 0.8333, 0.422], ["Si", 0.0, 0.3333, 0.422], ["C", 1.0, 0.5, 0.4087], ["C", 0.1667, 0.8333, 0.4087], ["C", 0.0, 0.0, 0.4087], ["C", 0.1667, 0.3333, 0.4087], ["C", 0.3333, 0.6667, 0.4087], ["C", 0.3333, 0.1667, 0.4087], ["C", 0.5, 0.5, 0.4087], ["C", 0.6667, 0.8333, 0.4087], ["C", 0.5, 1.0, 0.4087], ["C", 0.6667, 0.3333, 0.4087], ["C", 0.8333, 0.6667, 0.4087], ["C", 0.8333, 0.1667, 0.4087], ["Si", 1.0, 0.5, 0.3685], ["Si", 0.1667, 0.8333, 0.3685], ["Si", 0.0, 0.0, 0.3685], ["Si", 0.1667, 0.3333, 0.3685], ["Si", 0.3333, 0.6667, 0.3685], ["Si", 0.3333, 0.1667, 0.3685], ["Si", 0.5, 0.5, 0.3685], ["Si", 0.6667, 0.8333, 0.3685], ["Si", 0.5, 1.0, 0.3685], ["Si", 0.6667, 0.3333, 0.3685], ["Si", 0.8333, 0.6667, 0.3685], ["Si", 0.8333, 0.1667, 0.3685], ["C", 0.1667, 0.6667, 0.3551], ["C", 0.3333, 0.0, 0.3551], ["C", 0.1667, 0.1667, 0.3551], ["C", 0.3333, 0.5, 0.3551], ["C", 0.5, 0.8333, 0.3551], ["C", 0.5, 0.3333, 0.3551], ["C", 0.6667, 0.6667, 0.3551], ["C", 0.8333, 0.0, 0.3551], ["C", 0.6667, 0.1667, 0.3551], ["C", 0.8333, 0.5, 0.3551], ["C", 0.0, 0.8333, 0.3551], ["C", 0.0, 0.3333, 0.3551], ["H", 0.1667, 0.6667, 0.3323], ["H", 0.3333, 0.0, 0.3323], ["H", 0.1667, 0.1667, 0.3323], ["H", 0.3333, 0.5, 0.3323], ["H", 0.5, 0.8333, 0.3323], ["H", 0.5, 0.3333, 0.3323], ["H", 0.6667, 0.6667, 0.3323], ["H", 0.8333, 0.0, 0.3323], ["H", 0.6667, 0.1667, 0.3323], ["H", 0.8333, 0.5, 0.3323], ["H", 0.0, 0.8333, 0.3323], ["H", 0.0, 0.3333, 0.3323], ["Si", 0.0036, 0.5041, 0.9987], ["Si", 0.1675, 0.8363, 0.0009], ["Si", 0.9992, 0.0013, 0.9995], ["Si", 0.1653, 0.3336, 0.9987], ["Si", 0.3335, 0.6691, 0.9991], ["Si", 0.3344, 0.1674, 0.9992], ["Si", 0.5017, 0.5018, 0.0011], ["Si", 0.6682, 0.8353, 0.0012], ["Si", 0.5002, 0.0017, 0.9995], ["Si", 0.668, 0.3354, 0.9983], ["Si", 0.834, 0.6696, 0.0001], ["Si", 0.8341, 0.168, 0.0002], ["C", 0.1684, 0.6693, 0.0132], ["C", 0.3347, 0.0017, 0.0134], ["C", 0.1668, 0.1666, 0.0126], ["C", 0.3338, 0.5023, 0.0127], ["C", 0.5006, 0.8348, 0.013], ["C", 0.5003, 0.3342, 0.0129], ["C", 0.6679, 0.6687, 0.014], ["C", 0.8343, 0.0015, 0.0137], ["C", 0.6667, 0.1675, 0.0128], ["C", 0.8356, 0.503, 0.0124], ["C", 0.0005, 0.8356, 0.0134], ["C", 0.9996, 0.3358, 0.0129], ["Si", 0.1669, 0.6668, 0.0533], ["Si", 0.3338, 0.0005, 0.0535], ["Si", 0.1667, 0.1666, 0.0529], ["Si", 0.3331, 0.5004, 0.0531], ["Si", 0.4999, 0.8335, 0.0534], ["Si", 0.4999, 0.3332, 0.0532], ["Si", 0.667, 0.6669, 0.0539], ["Si", 0.8338, 0.0005, 0.0537], ["Si", 0.6666, 0.1669, 0.0531], ["Si", 0.8339, 0.5004, 0.0529], ["Si", 0.0001, 0.8338, 0.0535], ["Si", 0.9998, 0.3339, 0.053], ["C", 0.1667, 0.5, 0.0668], ["C", 0.3333, 0.8333, 0.0668], ["C", 0.1667, 1.0, 0.0668], ["C", 0.3333, 0.3333, 0.0668], ["C", 0.5, 0.6667, 0.0668], ["C", 0.5, 0.1667, 0.0668], ["C", 0.6667, 0.5, 0.0668], ["C", 0.8333, 0.8333, 0.0668], ["C", 0.6667, 1.0, 0.0668], ["C", 0.8333, 0.3333, 0.0668], ["C", 0.0, 0.6667, 0.0668], ["C", 0.0, 0.1667, 0.0668], ["Si", 0.1667, 0.5, 0.1071], ["Si", 0.3333, 0.8333, 0.1071], ["Si", 0.1667, 1.0, 0.1071], ["Si", 0.3333, 0.3333, 0.1071], ["Si", 0.5, 0.6667, 0.1071], ["Si", 0.5, 0.1667, 0.1071], ["Si", 0.6667, 0.5, 0.1071], ["Si", 0.8333, 0.8333, 0.1071], ["Si", 0.6667, 1.0, 0.1071], ["Si", 0.8333, 0.3333, 0.1071], ["Si", 0.0, 0.6667, 0.1071], ["Si", 0.0, 0.1667, 0.1071], ["C", 0.1667, 0.6667, 0.1205], ["C", 0.3333, 0.0, 0.1205], ["C", 0.1667, 0.1667, 0.1205], ["C", 0.3333, 0.5, 0.1205], ["C", 0.5, 0.8333, 0.1205], ["C", 0.5, 0.3333, 0.1205], ["C", 0.6667, 0.6667, 0.1205], ["C", 0.8333, 0.0, 0.1205], ["C", 0.6667, 0.1667, 0.1205], ["C", 0.8333, 0.5, 0.1205], ["C", 0.0, 0.8333, 0.1205], ["C", 0.0, 0.3333, 0.1205], ["Si", 0.1667, 0.6667, 0.1606], ["Si", 0.3333, 0.0, 0.1606], ["Si", 0.1667, 0.1667, 0.1606], ["Si", 0.3333, 0.5, 0.1606], ["Si", 0.5, 0.8333, 0.1606], ["Si", 0.5, 0.3333, 0.1606], ["Si", 0.6667, 0.6667, 0.1606], ["Si", 0.8333, 0.0, 0.1606], ["Si", 0.6667, 0.1667, 0.1606], ["Si", 0.8333, 0.5, 0.1606], ["Si", 0.0, 0.8333, 0.1606], ["Si", 0.0, 0.3333, 0.1606], ["C", 1.0, 0.5, 0.1738], ["C", 0.1667, 0.8333, 0.1738], ["C", 0.0, 0.0, 0.1738], ["C", 0.1667, 0.3333, 0.1738], ["C", 0.3333, 0.6667, 0.1738], ["C", 0.3333, 0.1667, 0.1738], ["C", 0.5, 0.5, 0.1738], ["C", 0.6667, 0.8333, 0.1738], ["C", 0.5, 1.0, 0.1738], ["C", 0.6667, 0.3333, 0.1738], ["C", 0.8333, 0.6667, 0.1738], ["C", 0.8333, 0.1667, 0.1738], ["Si", 1.0, 0.5, 0.2141], ["Si", 0.1667, 0.8333, 0.2141], ["Si", 0.0, 0.0, 0.2141], ["Si", 0.1667, 0.3333, 0.2141], ["Si", 0.3333, 0.6667, 0.2141], ["Si", 0.3333, 0.1667, 0.2141], ["Si", 0.5, 0.5, 0.2141], ["Si", 0.6667, 0.8333, 0.2141], ["Si", 0.5, 1.0, 0.2141], ["Si", 0.6667, 0.3333, 0.2141], ["Si", 0.8333, 0.6667, 0.2141], ["Si", 0.8333, 0.1667, 0.2141], ["C", 0.1667, 0.6667, 0.2275], ["C", 0.3333, 0.0, 0.2275], ["C", 0.1667, 0.1667, 0.2275], ["C", 0.3333, 0.5, 0.2275], ["C", 0.5, 0.8333, 0.2275], ["C", 0.5, 0.3333, 0.2275], ["C", 0.6667, 0.6667, 0.2275], ["C", 0.8333, 0.0, 0.2275], ["C", 0.6667, 0.1667, 0.2275], ["C", 0.8333, 0.5, 0.2275], ["C", 0.0, 0.8333, 0.2275], ["C", 0.0, 0.3333, 0.2275], ["H", 0.1667, 0.6667, 0.2503], ["H", 0.3333, 0.0, 0.2503], ["H", 0.1667, 0.1667, 0.2503], ["H", 0.3333, 0.5, 0.2503], ["H", 0.5, 0.8333, 0.2503], ["H", 0.5, 0.3333, 0.2503], ["H", 0.6667, 0.6667, 0.2503], ["H", 0.8333, 0.0, 0.2503], ["H", 0.6667, 0.1667, 0.2503], ["H", 0.8333, 0.5, 0.2503], ["H", 0.0, 0.8333, 0.2503], ["H", 0.0, 0.3333, 0.2503], ["O", 0.6719, 0.9857, 0.9219], ["Ti", 0.4805, 0.147, 0.6463], ["O", 0.2882, 0.8871, 0.7672], ["O", 0.1789, 0.5478, 0.7294], ["O", 0.1655, 0.3321, 0.6162], ["O", 0.6946, 0.7501, 0.8599], ["Ba", 0.2786, 0.0877, 0.8674], ["Ti", 0.0361, 0.4205, 0.7038], ["O", 0.505, 0.014, 0.6185], ["O", 0.946, 0.2935, 0.8578], ["O", 0.8776, 0.4396, 0.7116], ["O", 0.7763, 0.6768, 0.751], ["O", 0.8251, 0.1021, 0.763], ["O", 0.9655, 0.1601, 0.9133], ["O", 0.2977, 0.135, 0.8037], ["O", 0.93, 0.8177, 0.8109], ["O", 0.5481, 0.8671, 0.6675], ["Ti", 0.3592, 0.0371, 0.9375], ["O", 0.9863, 0.5749, 0.8172], ["Ba", 0.8074, 0.4634, 0.6568], ["O", 0.1634, 0.3318, 0.9652], ["Ba", 0.1878, 0.5233, 0.8448], ["O", 0.8459, 0.8401, 0.9192], ["O", 0.0011, 0.0338, 0.6178], ["O", 0.8461, 0.061, 0.6648], ["O", 0.8166, 0.7161, 0.6883], ["O", 0.6687, 0.8345, 0.9655], ["Ba", 0.2793, 0.1926, 0.7098], ["O", 0.5188, 0.0524, 0.8079], ["O", 0.8298, 0.6873, 0.9651], ["O", 0.8261, 0.6714, 0.6205], ["Ti", 0.8278, 0.8029, 0.7223], ["Ba", 0.8061, 0.2539, 0.8092], ["O", 0.341, 0.1585, 0.9644], ["O", 0.1638, 0.2101, 0.6621], ["Ti", 0.2309, 0.4721, 0.7634], ["O", 0.9891, 0.2468, 0.7172], ["Ba", 0.5419, 0.4557, 0.7743], ["O", 0.0091, 0.5155, 0.6169], ["O", 0.4889, 0.9917, 0.9643], ["O", 0.4583, 0.3167, 0.6611], ["Ba", 0.0637, 0.106, 0.781], ["Ti", 0.7855, 0.7114, 0.8886], ["O", 0.6386, 0.1618, 0.663], ["Ti", 0.8354, 0.8847, 0.8357], ["Ti", 0.1735, 0.6636, 0.6341], ["O", 0.0962, 0.3893, 0.7904], ["Ba", 0.0016, 0.6508, 0.7612], ["O", 0.7726, 0.9731, 0.8148], ["O", 0.024, 0.3711, 0.6654], ["O", 0.6493, 0.1227, 0.7247], ["O", 0.327, 0.1583, 0.616], ["Ti", 0.8441, 0.0284, 0.9394], ["O", 0.521, 0.5186, 0.9659], ["O", 0.6719, 0.3356, 0.9646], ["Ba", 0.3837, 0.8676, 0.7052], ["O", 0.3953, 0.6027, 0.7804], ["Ti", 0.8019, 0.0863, 0.7267], ["O", 0.344, 0.8415, 0.9212], ["O", 0.8355, 0.1537, 0.9652], ["Ti", 0.0236, 0.8451, 0.9393], ["Ti", 0.0169, 0.7368, 0.8326], ["O", 0.3393, 0.0279, 0.6701], ["O", 0.6695, 0.8698, 0.6176], ["O", 0.1727, 0.9869, 0.919], ["O", 0.9278, 0.7105, 0.8672], ["O", 0.4596, 0.4733, 0.6164], ["O", 0.3305, 0.6641, 0.6174], ["Ba", 0.5626, 0.8758, 0.7779], ["O", 0.0228, 0.5196, 0.964], ["O", 0.3335, 0.6818, 0.9639], ["O", 0.7058, 0.8867, 0.7227], ["O", 0.1634, 0.8423, 0.9656], ["O", 0.5248, 0.6912, 0.9225], ["Ti", 0.6993, 0.3166, 0.732], ["O", 0.4585, 0.1511, 0.9103], ["Ti", 0.6662, 0.009, 0.6456], ["Ti", 0.6574, 0.6602, 0.9434], ["O", 0.2741, 0.3362, 0.7529], ["O", 0.0126, 0.9503, 0.7272], ["O", 0.6337, 0.315, 0.6173], ["O", 0.2139, 0.8601, 0.8322], ["O", 0.0148, 0.6912, 0.922], ["Ti", 0.0149, 0.1936, 0.8752], ["O", 0.8426, 0.1792, 0.6174], ["O", 0.9819, 0.9883, 0.9642], ["O", 0.7478, 0.3789, 0.7672], ["O", 0.1705, 0.8211, 0.6174], ["Ti", 0.5003, 0.8405, 0.9376], ["O", 0.9852, 0.0247, 0.8565], ["O", 0.1577, 0.5376, 0.9101], ["O", 0.5497, 0.3375, 0.7256], ["Ba", 0.0415, 0.8984, 0.6576], ["Ti", 0.3199, 0.3017, 0.6366], ["Ti", 0.1633, 0.6515, 0.9363], ["O", 0.1491, 0.6765, 0.6705], ["Ba", 0.6084, 0.6679, 0.6546], ["O", 0.6744, 0.5579, 0.911], ["Ti", 0.9958, 0.2057, 0.645], ["Ba", 0.8073, 0.3465, 0.9245], ["O", 0.2058, 0.3051, 0.8713], ["Ti", 0.3325, 0.9879, 0.8006], ["Ba", 0.3115, 0.3856, 0.9256]]}, "structure_after_r2scan": {"lattice_angstrom": [[9.228, 5.328, 0.0], [-9.228, 5.328, 0.0], [0.0, 0.0, 47.039]], "sites_fractional": [["Si", 0.9989, 0.5006, 0.5819], ["Si", 0.1658, 0.8328, 0.5817], ["Si", 0.9984, 0.0051, 0.5832], ["Si", 0.1657, 0.3341, 0.5815], ["Si", 0.3357, 0.6667, 0.5817], ["Si", 0.3314, 0.1647, 0.5801], ["Si", 0.4931, 0.4957, 0.5822], ["Si", 0.6671, 0.8393, 0.5831], ["Si", 0.5007, 0.0013, 0.5829], ["Si", 0.6604, 0.3297, 0.5838], ["Si", 0.8312, 0.6671, 0.5861], ["Si", 0.8334, 0.1686, 0.5824], ["C", 0.1669, 0.6668, 0.5688], ["C", 0.3332, 0.9988, 0.5691], ["C", 0.1659, 0.1673, 0.5685], ["C", 0.3313, 0.5001, 0.5684], ["C", 0.4996, 0.835, 0.5693], ["C", 0.498, 0.3327, 0.5686], ["C", 0.6641, 0.6671, 0.5714], ["C", 0.833, 0.0022, 0.5689], ["C", 0.6662, 0.167, 0.5695], ["C", 0.8301, 0.4996, 0.5709], ["C", 0.9981, 0.8348, 0.5709], ["C", 0.9992, 0.3345, 0.5691], ["Si", 0.1667, 0.6665, 0.5288], ["Si", 0.3335, 0.9996, 0.5288], ["Si", 0.1663, 0.1666, 0.5287], ["Si", 0.3329, 0.4999, 0.5287], ["Si", 0.5001, 0.8338, 0.5291], ["Si", 0.5, 0.3335, 0.5288], ["Si", 0.6664, 0.6667, 0.5301], ["Si", 0.8332, 0.0003, 0.5291], ["Si", 0.6667, 0.1666, 0.5293], ["Si", 0.8323, 0.4998, 0.5299], ["Si", 0.9991, 0.8334, 0.5299], ["Si", 0.9997, 0.3334, 0.529], ["C", 0.1667, 0.5, 0.5158], ["C", 0.3333, 0.8333, 0.5158], ["C", 0.1667, 1.0, 0.5158], ["C", 0.3333, 0.3333, 0.5158], ["C", 0.5, 0.6667, 0.5158], ["C", 0.5, 0.1667, 0.5158], ["C", 0.6667, 0.5, 0.5158], ["C", 0.8333, 0.8333, 0.5158], ["C", 0.6667, 1.0, 0.5158], ["C", 0.8333, 0.3333, 0.5158], ["C", 0.0, 0.6667, 0.5158], ["C", 0.0, 0.1667, 0.5158], ["Si", 0.1667, 0.5, 0.4755], ["Si", 0.3333, 0.8333, 0.4755], ["Si", 0.1667, 1.0, 0.4755], ["Si", 0.3333, 0.3333, 0.4755], ["Si", 0.5, 0.6667, 0.4755], ["Si", 0.5, 0.1667, 0.4755], ["Si", 0.6667, 0.5, 0.4755], ["Si", 0.8333, 0.8333, 0.4755], ["Si", 0.6667, 1.0, 0.4755], ["Si", 0.8333, 0.3333, 0.4755], ["Si", 0.0, 0.6667, 0.4755], ["Si", 0.0, 0.1667, 0.4755], ["C", 0.1667, 0.6667, 0.4621], ["C", 0.3333, 0.0, 0.4621], ["C", 0.1667, 0.1667, 0.4621], ["C", 0.3333, 0.5, 0.4621], ["C", 0.5, 0.8333, 0.4621], ["C", 0.5, 0.3333, 0.4621], ["C", 0.6667, 0.6667, 0.4621], ["C", 0.8333, 0.0, 0.4621], ["C", 0.6667, 0.1667, 0.4621], ["C", 0.8333, 0.5, 0.4621], ["C", 0.0, 0.8333, 0.4621], ["C", 0.0, 0.3333, 0.4621], ["Si", 0.1667, 0.6667, 0.422], ["Si", 0.3333, 0.0, 0.422], ["Si", 0.1667, 0.1667, 0.422], ["Si", 0.3333, 0.5, 0.422], ["Si", 0.5, 0.8333, 0.422], ["Si", 0.5, 0.3333, 0.422], ["Si", 0.6667, 0.6667, 0.422], ["Si", 0.8333, 0.0, 0.422], ["Si", 0.6667, 0.1667, 0.422], ["Si", 0.8333, 0.5, 0.422], ["Si", 0.0, 0.8333, 0.422], ["Si", 0.0, 0.3333, 0.422], ["C", 1.0, 0.5, 0.4087], ["C", 0.1667, 0.8333, 0.4087], ["C", 0.0, 0.0, 0.4087], ["C", 0.1667, 0.3333, 0.4087], ["C", 0.3333, 0.6667, 0.4087], ["C", 0.3333, 0.1667, 0.4087], ["C", 0.5, 0.5, 0.4087], ["C", 0.6667, 0.8333, 0.4087], ["C", 0.5, 1.0, 0.4087], ["C", 0.6667, 0.3333, 0.4087], ["C", 0.8333, 0.6667, 0.4087], ["C", 0.8333, 0.1667, 0.4087], ["Si", 1.0, 0.5, 0.3685], ["Si", 0.1667, 0.8333, 0.3685], ["Si", 0.0, 0.0, 0.3685], ["Si", 0.1667, 0.3333, 0.3685], ["Si", 0.3333, 0.6667, 0.3685], ["Si", 0.3333, 0.1667, 0.3685], ["Si", 0.5, 0.5, 0.3685], ["Si", 0.6667, 0.8333, 0.3685], ["Si", 0.5, 1.0, 0.3685], ["Si", 0.6667, 0.3333, 0.3685], ["Si", 0.8333, 0.6667, 0.3685], ["Si", 0.8333, 0.1667, 0.3685], ["C", 0.1667, 0.6667, 0.3551], ["C", 0.3333, 0.0, 0.3551], ["C", 0.1667, 0.1667, 0.3551], ["C", 0.3333, 0.5, 0.3551], ["C", 0.5, 0.8333, 0.3551], ["C", 0.5, 0.3333, 0.3551], ["C", 0.6667, 0.6667, 0.3551], ["C", 0.8333, 0.0, 0.3551], ["C", 0.6667, 0.1667, 0.3551], ["C", 0.8333, 0.5, 0.3551], ["C", 0.0, 0.8333, 0.3551], ["C", 0.0, 0.3333, 0.3551], ["H", 0.1667, 0.6667, 0.3323], ["H", 0.3333, 0.0, 0.3323], ["H", 0.1667, 0.1667, 0.3323], ["H", 0.3333, 0.5, 0.3323], ["H", 0.5, 0.8333, 0.3323], ["H", 0.5, 0.3333, 0.3323], ["H", 0.6667, 0.6667, 0.3323], ["H", 0.8333, 0.0, 0.3323], ["H", 0.6667, 0.1667, 0.3323], ["H", 0.8333, 0.5, 0.3323], ["H", 0.0, 0.8333, 0.3323], ["H", 0.0, 0.3333, 0.3323], ["Si", 0.0019, 0.5027, 0.9992], ["Si", 0.1671, 0.8342, 0.0016], ["Si", 0.9994, 0.0002, 0.0003], ["Si", 0.1654, 0.3327, 0.9989], ["Si", 0.3327, 0.6668, 0.9995], ["Si", 0.3348, 0.1663, 0.9997], ["Si", 0.5022, 0.5003, 0.001], ["Si", 0.6678, 0.833, 0.0011], ["Si", 0.5003, 0.9998, 0.9999], ["Si", 0.6678, 0.3336, 0.9987], ["Si", 0.8333, 0.668, 0.0007], ["Si", 0.8341, 0.1659, 0.0002], ["C", 0.1679, 0.6676, 0.0134], ["C", 0.3347, 0.0003, 0.0135], ["C", 0.1671, 0.166, 0.0127], ["C", 0.334, 0.5009, 0.0126], ["C", 0.5005, 0.833, 0.0129], ["C", 0.5004, 0.3331, 0.0131], ["C", 0.6673, 0.6673, 0.0142], ["C", 0.8337, 0.9998, 0.0137], ["C", 0.667, 0.1658, 0.0128], ["C", 0.8347, 0.5015, 0.0127], ["C", 0.0005, 0.8344, 0.0137], ["C", 0.9992, 0.3344, 0.0128], ["Si", 0.1667, 0.6664, 0.0535], ["Si", 0.3338, 0.0002, 0.0536], ["Si", 0.1668, 0.1664, 0.0531], ["Si", 0.3333, 0.5001, 0.0531], ["Si", 0.4999, 0.8331, 0.0534], ["Si", 0.4999, 0.3331, 0.0532], ["Si", 0.6667, 0.6666, 0.0539], ["Si", 0.8334, 0.0, 0.0537], ["Si", 0.6667, 0.1665, 0.0531], ["Si", 0.8336, 0.5001, 0.053], ["Si", 0.0, 0.8335, 0.0537], ["Si", 0.9995, 0.3336, 0.0531], ["C", 0.1667, 0.5, 0.0668], ["C", 0.3333, 0.8333, 0.0668], ["C", 0.1667, 1.0, 0.0668], ["C", 0.3333, 0.3333, 0.0668], ["C", 0.5, 0.6667, 0.0668], ["C", 0.5, 0.1667, 0.0668], ["C", 0.6667, 0.5, 0.0668], ["C", 0.8333, 0.8333, 0.0668], ["C", 0.6667, 1.0, 0.0668], ["C", 0.8333, 0.3333, 0.0668], ["C", 0.0, 0.6667, 0.0668], ["C", 0.0, 0.1667, 0.0668], ["Si", 0.1667, 0.5, 0.1071], ["Si", 0.3333, 0.8333, 0.1071], ["Si", 0.1667, 1.0, 0.1071], ["Si", 0.3333, 0.3333, 0.1071], ["Si", 0.5, 0.6667, 0.1071], ["Si", 0.5, 0.1667, 0.1071], ["Si", 0.6667, 0.5, 0.1071], ["Si", 0.8333, 0.8333, 0.1071], ["Si", 0.6667, 1.0, 0.1071], ["Si", 0.8333, 0.3333, 0.1071], ["Si", 0.0, 0.6667, 0.1071], ["Si", 0.0, 0.1667, 0.1071], ["C", 0.1667, 0.6667, 0.1205], ["C", 0.3333, 0.0, 0.1205], ["C", 0.1667, 0.1667, 0.1205], ["C", 0.3333, 0.5, 0.1205], ["C", 0.5, 0.8333, 0.1205], ["C", 0.5, 0.3333, 0.1205], ["C", 0.6667, 0.6667, 0.1205], ["C", 0.8333, 0.0, 0.1205], ["C", 0.6667, 0.1667, 0.1205], ["C", 0.8333, 0.5, 0.1205], ["C", 0.0, 0.8333, 0.1205], ["C", 0.0, 0.3333, 0.1205], ["Si", 0.1667, 0.6667, 0.1606], ["Si", 0.3333, 0.0, 0.1606], ["Si", 0.1667, 0.1667, 0.1606], ["Si", 0.3333, 0.5, 0.1606], ["Si", 0.5, 0.8333, 0.1606], ["Si", 0.5, 0.3333, 0.1606], ["Si", 0.6667, 0.6667, 0.1606], ["Si", 0.8333, 0.0, 0.1606], ["Si", 0.6667, 0.1667, 0.1606], ["Si", 0.8333, 0.5, 0.1606], ["Si", 0.0, 0.8333, 0.1606], ["Si", 0.0, 0.3333, 0.1606], ["C", 1.0, 0.5, 0.1738], ["C", 0.1667, 0.8333, 0.1738], ["C", 0.0, 0.0, 0.1738], ["C", 0.1667, 0.3333, 0.1738], ["C", 0.3333, 0.6667, 0.1738], ["C", 0.3333, 0.1667, 0.1738], ["C", 0.5, 0.5, 0.1738], ["C", 0.6667, 0.8333, 0.1738], ["C", 0.5, 1.0, 0.1738], ["C", 0.6667, 0.3333, 0.1738], ["C", 0.8333, 0.6667, 0.1738], ["C", 0.8333, 0.1667, 0.1738], ["Si", 1.0, 0.5, 0.2141], ["Si", 0.1667, 0.8333, 0.2141], ["Si", 0.0, 0.0, 0.2141], ["Si", 0.1667, 0.3333, 0.2141], ["Si", 0.3333, 0.6667, 0.2141], ["Si", 0.3333, 0.1667, 0.2141], ["Si", 0.5, 0.5, 0.2141], ["Si", 0.6667, 0.8333, 0.2141], ["Si", 0.5, 1.0, 0.2141], ["Si", 0.6667, 0.3333, 0.2141], ["Si", 0.8333, 0.6667, 0.2141], ["Si", 0.8333, 0.1667, 0.2141], ["C", 0.1667, 0.6667, 0.2275], ["C", 0.3333, 0.0, 0.2275], ["C", 0.1667, 0.1667, 0.2275], ["C", 0.3333, 0.5, 0.2275], ["C", 0.5, 0.8333, 0.2275], ["C", 0.5, 0.3333, 0.2275], ["C", 0.6667, 0.6667, 0.2275], ["C", 0.8333, 0.0, 0.2275], ["C", 0.6667, 0.1667, 0.2275], ["C", 0.8333, 0.5, 0.2275], ["C", 0.0, 0.8333, 0.2275], ["C", 0.0, 0.3333, 0.2275], ["H", 0.1667, 0.6667, 0.2503], ["H", 0.3333, 0.0, 0.2503], ["H", 0.1667, 0.1667, 0.2503], ["H", 0.3333, 0.5, 0.2503], ["H", 0.5, 0.8333, 0.2503], ["H", 0.5, 0.3333, 0.2503], ["H", 0.6667, 0.6667, 0.2503], ["H", 0.8333, 0.0, 0.2503], ["H", 0.6667, 0.1667, 0.2503], ["H", 0.8333, 0.5, 0.2503], ["H", 0.0, 0.8333, 0.2503], ["H", 0.0, 0.3333, 0.2503], ["O", 0.6683, 0.9775, 0.9218], ["Ti", 0.4844, 0.1429, 0.6454], ["O", 0.2738, 0.8463, 0.7655], ["O", 0.1741, 0.4876, 0.7308], ["O", 0.1661, 0.3255, 0.6165], ["O", 0.7379, 0.7112, 0.8639], ["Ba", 0.2859, 0.048, 0.8683], ["Ti", 0.0297, 0.3621, 0.7051], ["O", 0.5056, 0.0087, 0.6183], ["O", 0.9627, 0.251, 0.8543], ["O", 0.8742, 0.3863, 0.7131], ["O", 0.7731, 0.6217, 0.751], ["O", 0.8323, 0.031, 0.762], ["O", 0.9633, 0.1403, 0.9127], ["O", 0.3325, 0.1071, 0.802], ["O", 0.9578, 0.7798, 0.8105], ["O", 0.545, 0.8541, 0.6674], ["Ti", 0.3631, 0.0337, 0.939], ["O", 0.0161, 0.5367, 0.8151], ["Ba", 0.8209, 0.4456, 0.6577], ["O", 0.1614, 0.3303, 0.9653], ["Ba", 0.206, 0.4706, 0.8369], ["O", 0.8499, 0.831, 0.9197], ["O", 0.9992, 0.0278, 0.6176], ["O", 0.8423, 0.0394, 0.6639], ["O", 0.8189, 0.6662, 0.6872], ["O", 0.6694, 0.8309, 0.9652], ["Ba", 0.2794, 0.1683, 0.7067], ["O", 0.534, 0.9934, 0.8014], ["O", 0.8305, 0.6871, 0.9659], ["O", 0.8307, 0.6689, 0.6207], ["Ti", 0.8273, 0.7451, 0.7216], ["Ba", 0.8128, 0.186, 0.8075], ["O", 0.3415, 0.1569, 0.9648], ["O", 0.1627, 0.1923, 0.6611], ["Ti", 0.2276, 0.412, 0.764], ["O", 0.9917, 0.187, 0.7165], ["Ba", 0.535, 0.3779, 0.7766], ["O", 0.0144, 0.5128, 0.6171], ["O", 0.4889, 0.9872, 0.9645], ["O", 0.4575, 0.3113, 0.6618], ["Ba", 0.0749, 0.0397, 0.7782], ["Ti", 0.8402, 0.6896, 0.8938], ["O", 0.6367, 0.1501, 0.6637], ["Ti", 0.8601, 0.8375, 0.8373], ["Ti", 0.1798, 0.6665, 0.6331], ["O", 0.0894, 0.3119, 0.7894], ["Ba", 0.9991, 0.5946, 0.7606], ["O", 0.7761, 0.9073, 0.8164], ["O", 0.0267, 0.3479, 0.6668], ["O", 0.6569, 0.0637, 0.7257], ["O", 0.3295, 0.1569, 0.6158], ["Ti", 0.8388, 0.0183, 0.9395], ["O", 0.5237, 0.5155, 0.9659], ["O", 0.6708, 0.3318, 0.965], ["Ba", 0.3813, 0.8612, 0.7044], ["O", 0.376, 0.5388, 0.7859], ["Ti", 0.8073, 0.0246, 0.7256], ["O", 0.34, 0.8355, 0.9217], ["O", 0.8348, 0.1483, 0.965], ["Ti", 0.0273, 0.854, 0.9413], ["Ti", 0.0479, 0.6994, 0.8314], ["O", 0.3394, 0.0196, 0.6685], ["O", 0.668, 0.8618, 0.6175], ["O", 0.1766, 0.9881, 0.92], ["O", 0.9685, 0.6819, 0.8658], ["O", 0.4617, 0.4703, 0.6167], ["O", 0.3358, 0.6643, 0.617], ["Ba", 0.5766, 0.8077, 0.7768], ["O", 0.017, 0.5191, 0.9643], ["O", 0.331, 0.6789, 0.9641], ["O", 0.704, 0.8247, 0.7198], ["O", 0.1626, 0.8385, 0.966], ["O", 0.5219, 0.6809, 0.9228], ["Ti", 0.6976, 0.2544, 0.7324], ["O", 0.4673, 0.1429, 0.9115], ["Ti", 0.6617, 0.996, 0.6455], ["Ti", 0.6605, 0.654, 0.9426], ["O", 0.2839, 0.2869, 0.7534], ["O", 0.0084, 0.9001, 0.7257], ["O", 0.6363, 0.311, 0.6179], ["O", 0.2442, 0.831, 0.8308], ["O", 0.0021, 0.694, 0.9207], ["Ti", 0.0261, 0.1577, 0.875], ["O", 0.8426, 0.1737, 0.6176], ["O", 0.9825, 0.9863, 0.9648], ["O", 0.7473, 0.3174, 0.7677], ["O", 0.1722, 0.8221, 0.6169], ["Ti", 0.4966, 0.8297, 0.9375], ["O", 0.0051, 0.9883, 0.8576], ["O", 0.1502, 0.5281, 0.9127], ["O", 0.5392, 0.2619, 0.7275], ["Ba", 0.0384, 0.8804, 0.6568], ["Ti", 0.3217, 0.2984, 0.6367], ["Ti", 0.1584, 0.6472, 0.9372], ["O", 0.1549, 0.6797, 0.6692], ["Ba", 0.618, 0.6608, 0.6543], ["O", 0.6935, 0.5471, 0.9133], ["Ti", 0.9927, 0.1812, 0.6431], ["Ba", 0.8028, 0.3273, 0.926], ["O", 0.2177, 0.2693, 0.8724], ["Ti", 0.3495, 0.9476, 0.798], ["Ba", 0.3099, 0.3722, 0.9264]]}, "definitions": "The barrier for holes is the channel's valence edge less the insulator's, and that for electrons is the insulator's conduction edge less the channel's. By our own rule, the glass's valence edge passes over one filled level for every 20 anions, which in oxides usually puts it 0.2 to 0.7 eV under the highest, and with nitrogen can put it further. Its conduction edge passes over up to as many empty levels that are spread over fewer than ten atoms.", "run_times": ["r²SCAN and HSE06 on the channel's crystal (8 atoms): 8 s on 16 vCPUs (Intel Xeon).", "melt, quench and vibrations of the glass with PET-MAD, 6 runs (99 atoms): 2,505 to 2,643 s each on 4 vCPUs (AMD EPYC).", "r²SCAN relaxation of the glass in the DFT code, 6 runs (99 atoms): 275 to 1,051 s each on 16 vCPUs (Intel Xeon).", "levels of the glass in the DFT code, once with HSE06 and twice with dielectric-dependent PBE0, 6 runs (99 atoms): 404 to 877 s each on 16 vCPUs (Intel Xeon).", "melt and quench of the insulator on the channel with PET-MAD, 10 runs (271 atoms): 1,144 to 1,421 s each on 16 vCPUs (AMD EPYC).", "r²SCAN relaxation of the stack in the DFT code, 10 runs (367 atoms): 264 to 917 s each on 16 vCPUs (Intel Xeon)."]}